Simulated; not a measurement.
{"material": "amorphous In₀.₈Ta₀.₂O₁.₇ on AlGaAs₂", "family": "amorphous insulators on silicon, germanium and other cubic channels", "design": {"channel": "AlGaAs2", "host": "In", "guest": "Ta", "share": 0.2, "nitrogen": 0}, "what": "one periodic stack of amorphous In₀.₈Ta₀.₂O₁.₇ and AlGaAs₂(001), with two interfaces", "formula": "Al24Ga24In40Ta10As40O97", "method": "A stack is periodic, with two abrupt interfaces on AlGaAs₂(001), and has no native oxide, interlayer, hydrogen or fixed charge. Both of the channel's faces end in Al and Ga. The insulator has just enough extra anions to take the electrons of the faces' cut bonds. The channel is an unstrained, ordered cell of eight atoms, and not a random alloy. The insulator was melted and quenched between the faces by the learned potential PET-MAD, with every mass set to 25 u, under restraints that keep the channel whole, its back bonds free of anions, the anions apart and the film unpolarised. Then r²SCAN relaxed it for up to about eight steps at one k-point, with the channel's inner planes held, and lined up the two sides by the potentials at their atoms. The insulator's edges are medians over 6 cells of the glass alone, which PET-MAD quenched and r²SCAN relaxed. They are from PBE0 with 1/ε∞ of exact exchange, in one snapshot of PET-MAD's zero-point and 300 K vibrations. The channel's edges are HSE06's at r²SCAN's lattice, with the valence edge raised as spin–orbit coupling raises r²SCAN's. The code is our DFT code, but for the channel's lattice and spin–orbit shift and the glass's ε∞, which are VASP's.", "check_against_measurements": {"summary": "This method failed its check, against internal photoemission from one group on 12 channels and photoemission from seven groups on silicon. Between channels, a change in the insulator's conduction edge over the channel's valence edge was 0.68 eV off (root mean square), where 0.5 was allowed and predicting no change gives 0.70. A change of insulator was 0.69 eV off for electrons, against 0.64, and 0.87 for holes, against 0.92. Without silica, both were about twice as far off as predicting no change. Against internal photoemission, the conduction edges of insulators other than silica lay 0.5 eV too low on silicon, on average, and 0.5 eV too high on germanium. Barriers for holes were 0.7 eV too high on average, and Al₂O₃'s and HfO₂'s on silicon 0.9 to 2.3 eV too high. Nine of the alloy channels weren't compared, SiGe among them. The channel's gap, which the barrier for electrons subtracts, is unchecked, as are the density, the permittivity and the bonds.", "properties": {}}, "caveats": ["The potential feels no long-range field, and it sets where the ions near the interface end up, and so the interface's dipole. Melting eight pairs again in r²SCAN moved their mean barriers by up to 0.7 eV, and the standard errors leave that out.", "A stack has a gap if r²SCAN gives it over 0.3 eV at its one k-point. The others are averaged in, and the mean is unsound if they are the majority.", "By our own rule, a cell is partly crystallised if its cations' strongest Bragg peak is over half a perfect crystal's. Glassy ones have 0.15 to 0.4 of it, and some lie between.", "The hybrid's gaps of these glasses can miss those of real films by about 2 eV either way. Silica's is 9.9 eV against a measured 8.9 (Afanas'ev and Stesmans, 2000)."], "this_stack": {"electron_barrier_ev": null, "hole_barrier_ev": null, "r2scan_gap_at_one_k_point_ev": 0.196}, "mean_of_all_stacks": {"electron_barrier_ev": null, "hole_barrier_ev": null, "percent_with_a_gap": 40.0}, "partly_crystallised": false, "strongest_bragg_peak_of_the_cations": 0.149, "mean_atom_of_the_channel_faces": {"bonds_to_insulator_anions": 2.125, "bonds_to_insulator_cations": 0.125, "bonds_along_the_face": 0.0, "share_with_under_four_bonds": 0.062}, "largest_force_left_ev_angstrom": 0.46, "quench_ps": 14.1, "structure_from_learned_potential": {"lattice_angstrom": [[11.347, 0.0, 0.0], [0.0, 11.347, 0.0], [0.0, 0.0, 32.356]], "sites_fractional": [["Al", 0.0148, 0.0325, 0.4448], ["Ga", 0.2433, 0.2311, 0.4278], ["Al", 0.008, 0.5146, 0.4545], ["Ga", 0.2261, 0.7221, 0.4328], ["Al", 0.5133, 0.0099, 0.4535], ["Ga", 0.7274, 0.2362, 0.4417], ["Al", 0.4947, 0.5025, 0.4531], ["Ga", 0.7193, 0.7122, 0.4315], ["As", 0.1168, 0.3806, 0.3973], ["As", 0.3871, 0.1079, 0.3931], ["As", 0.1124, 0.877, 0.3983], ["As", 0.3783, 0.6154, 0.3951], ["As", 0.6102, 0.3736, 0.3979], ["As", 0.8734, 0.1272, 0.3972], ["As", 0.6116, 0.8724, 0.3965], ["As", 0.8762, 0.6047, 0.3959], ["Al", 0.9989, 0.2523, 0.3522], ["Ga", 0.2487, 0.9936, 0.3523], ["Al", 0.993, 0.7443, 0.353], ["Ga", 0.2477, 0.4962, 0.3519], ["Al", 0.4984, 0.2459, 0.3514], ["Ga", 0.7459, 0.9948, 0.3531], ["Al", 0.4944, 0.7476, 0.3511], ["Ga", 0.7445, 0.4883, 0.3525], ["As", 0.1246, 0.125, 0.3069], ["As", 0.3754, 0.375, 0.3069], ["As", 0.1246, 0.625, 0.3069], ["As", 0.3754, 0.875, 0.3069], ["As", 0.6246, 0.125, 0.3069], ["As", 0.8754, 0.375, 0.3069], ["As", 0.6246, 0.625, 0.3069], ["As", 0.8754, 0.875, 0.3069], ["Al", 0.0, 0.0, 0.263], ["Ga", 0.25, 0.25, 0.263], ["Al", 0.0, 0.5, 0.263], ["Ga", 0.25, 0.75, 0.263], ["Al", 0.5, 0.0, 0.263], ["Ga", 0.75, 0.25, 0.263], ["Al", 0.5, 0.5, 0.263], ["Ga", 0.75, 0.75, 0.263], ["As", 0.1246, 0.375, 0.2192], ["As", 0.3754, 0.125, 0.2192], ["As", 0.1246, 0.875, 0.2192], ["As", 0.3754, 0.625, 0.2192], ["As", 0.6246, 0.375, 0.2192], ["As", 0.8754, 0.125, 0.2192], ["As", 0.6246, 0.875, 0.2192], ["As", 0.8754, 0.625, 0.2192], ["Al", 0.0, 0.25, 0.1754], ["Ga", 0.25, 0.0, 0.1754], ["Al", 0.0, 0.75, 0.1754], ["Ga", 0.25, 0.5, 0.1754], ["Al", 0.5, 0.25, 0.1754], ["Ga", 0.75, 0.0, 0.1754], ["Al", 0.5, 0.75, 0.1754], ["Ga", 0.75, 0.5, 0.1754], ["As", 0.1246, 0.125, 0.1315], ["As", 0.3754, 0.375, 0.1315], ["As", 0.1246, 0.625, 0.1315], ["As", 0.3754, 0.875, 0.1315], ["As", 0.6246, 0.125, 0.1315], ["As", 0.8754, 0.375, 0.1315], ["As", 0.6246, 0.625, 0.1315], ["As", 0.8754, 0.875, 0.1315], ["Al", 0.001, 0.0013, 0.087], ["Ga", 0.2485, 0.2522, 0.085], ["Al", 0.9995, 0.4998, 0.0848], ["Ga", 0.2578, 0.741, 0.0868], ["Al", 0.5034, 0.9987, 0.0889], ["Ga", 0.7511, 0.25, 0.0863], ["Al", 0.4975, 0.5013, 0.084], ["Ga", 0.752, 0.7476, 0.0853], ["As", 0.1138, 0.3663, 0.039], ["As", 0.3865, 0.1269, 0.046], ["As", 0.1358, 0.8778, 0.0475], ["As", 0.3702, 0.6185, 0.0376], ["As", 0.6273, 0.3723, 0.0401], ["As", 0.8806, 0.1282, 0.0409], ["As", 0.6244, 0.8763, 0.0443], ["As", 0.8823, 0.6328, 0.0387], ["Al", 0.9777, 0.2574, 0.9882], ["Ga", 0.2853, 0.977, 0.0052], ["Al", 0.0413, 0.7509, 0.9982], ["Ga", 0.2051, 0.5148, 0.9928], ["Al", 0.5203, 0.2239, 0.9967], ["Ga", 0.7349, 0.0176, 0.0019], ["Al", 0.484, 0.7724, 0.9975], ["Ga", 0.7808, 0.4742, 0.9991], ["Ta", 0.4307, 0.8251, 0.5152], ["O", 0.5789, 0.4073, 0.778], ["O", 0.9281, 0.8197, 0.7124], ["In", 0.6778, 0.933, 0.6573], ["O", 0.966, 0.8303, 0.5616], ["O", 0.6371, 0.2092, 0.7319], ["O", 0.9367, 0.0004, 0.49], ["O", 0.1371, 0.1195, 0.4557], ["O", 0.8099, 0.3187, 0.4916], ["O", 0.3995, 0.1901, 0.7061], ["In", 0.7016, 0.4092, 0.73], ["O", 0.6596, 0.5138, 0.5687], ["In", 0.9153, 0.7448, 0.6251], ["In", 0.9612, 0.5097, 0.7184], ["In", 0.2299, 0.5646, 0.5119], ["O", 0.2449, 0.011, 0.8779], ["In", 0.8047, 0.1444, 0.7508], ["O", 0.7923, 0.3057, 0.5773], ["O", 0.9849, 0.3587, 0.8698], ["O", 0.4312, 0.5615, 0.9405], ["Ta", 0.2375, 0.6832, 0.8376], ["O", 0.8429, 0.9087, 0.636], ["O", 0.1434, 0.6674, 0.7368], ["O", 0.9225, 0.403, 0.6593], ["O", 0.1469, 0.004, 0.5513], ["O", 0.3982, 0.3644, 0.6483], ["O", 0.4843, 0.9092, 0.8127], ["O", 0.2065, 0.8183, 0.8056], ["O", 0.1368, 0.6494, 0.5562], ["O", 0.8715, 0.3344, 0.7459], ["O", 0.6194, 0.6058, 0.4617], ["O", 0.5877, 0.7172, 0.9629], ["O", 0.8875, 0.1032, 0.6963], ["O", 0.2456, 0.5745, 0.6385], ["In", 0.0557, 0.8292, 0.7614], ["In", 0.5602, 0.2043, 0.672], ["O", 0.321, 0.3746, 0.7495], ["O", 0.2895, 0.266, 0.884], ["O", 0.9888, 0.9172, 0.8775], ["O", 0.0912, 0.835, 0.631], ["O", 0.5246, 0.1962, 0.8196], ["O", 0.2954, 0.0687, 0.7691], ["O", 0.771, 0.0481, 0.5473], ["O", 0.6301, 0.1319, 0.9762], ["O", 0.2899, 0.0494, 0.6379], ["O", 0.5589, 0.3942, 0.4888], ["In", 0.7686, 0.4489, 0.6225], ["O", 0.6718, 0.1234, 0.627], ["O", 0.888, 0.3733, 0.9689], ["O", 0.8482, 0.2019, 0.811], ["In", 0.418, 0.9267, 0.622], ["In", 0.4669, 0.2624, 0.7629], ["O", 0.9085, 0.7785, 0.8009], ["In", 0.9935, 0.9632, 0.673], ["O", 0.7209, 0.2545, 0.8983], ["O", 0.3575, 0.4839, 0.4804], ["O", 0.1353, 0.1736, 0.7038], ["In", 0.1761, 0.7368, 0.6768], ["In", 0.4926, 0.7113, 0.6875], ["O", 0.0292, 0.1868, 0.9423], ["In", 0.8837, 0.9616, 0.827], ["O", 0.8849, 0.6069, 0.8867], ["In", 0.0741, 0.4835, 0.6237], ["In", 0.1836, 0.152, 0.5991], ["O", 0.151, 0.9143, 0.7099], ["O", 0.7901, 0.5726, 0.7212], ["O", 0.6446, 0.0998, 0.4637], ["In", 0.157, 0.8256, 0.5702], ["Ta", 0.6831, 0.0993, 0.9151], ["In", 0.5521, 0.7454, 0.8281], ["In", 0.7792, 0.7553, 0.7424], ["O", 0.3499, 0.8157, 0.6704], ["O", 0.0135, 0.8465, 0.9565], ["O", 0.5505, 0.2203, 0.5535], ["O", 0.2302, 0.5456, 0.8048], ["O", 0.0069, 0.2132, 0.5456], ["In", 0.9843, 0.2325, 0.6658], ["O", 0.2275, 0.0558, 0.9591], ["In", 0.2586, 0.3059, 0.6887], ["In", 0.3862, 0.3976, 0.9172], ["O", 0.3527, 0.469, 0.5642], ["O", 0.0647, 0.4125, 0.4948], ["O", 0.6563, 0.3695, 0.6668], ["In", 0.1259, 0.3101, 0.9063], ["Ta", 0.3816, 0.5025, 0.619], ["O", 0.7123, 0.5044, 0.9459], ["O", 0.6394, 0.8015, 0.7032], ["In", 0.6212, 0.3487, 0.8398], ["O", 0.106, 0.6304, 0.977], ["O", 0.9572, 0.462, 0.5744], ["Ta", 0.253, 0.5299, 0.7466], ["O", 0.58, 0.8297, 0.6128], ["In", 0.3572, 0.1142, 0.9164], ["O", 0.3386, 0.2344, 0.474], ["In", 0.3072, 0.0201, 0.7024], ["Ta", 0.5847, 0.5966, 0.9237], ["In", 0.7044, 0.4879, 0.5052], ["O", 0.9561, 0.5101, 0.7885], ["O", 0.0149, 0.0927, 0.6211], ["O", 0.8842, 0.5454, 0.495], ["O", 0.5064, 0.7006, 0.544], ["Ta", 0.9362, 0.3469, 0.8093], ["O", 0.3848, 0.9805, 0.4865], ["Ta", 0.9438, 0.3535, 0.5295], ["In", 0.8327, 0.6157, 0.8249], ["O", 0.6383, 0.684, 0.8782], ["In", 0.2524, 0.0971, 0.5065], ["O", 0.1422, 0.6806, 0.882], ["O", 0.5384, 0.4494, 0.8831], ["O", 0.3146, 0.7443, 0.4859], ["O", 0.7473, 0.9831, 0.7788], ["In", 0.4141, 0.3281, 0.5222], ["O", 0.1457, 0.3132, 0.6338], ["O", 0.6833, 0.6827, 0.7918], ["O", 0.785, 0.0025, 0.947], ["O", 0.1123, 0.6301, 0.4629], ["O", 0.7852, 0.4324, 0.8394], ["O", 0.2166, 0.4284, 0.9435], ["O", 0.3913, 0.6953, 0.8524], ["In", 0.1234, 0.1377, 0.7666], ["O", 0.5147, 0.0118, 0.6706], ["O", 0.3884, 0.8777, 0.981], ["O", 0.7629, 0.6388, 0.6261], ["O", 0.528, 0.063, 0.8992], ["O", 0.1413, 0.4513, 0.7098], ["In", 0.6119, 0.0386, 0.8184], ["O", 0.737, 0.0159, 0.8649], ["O", 0.7479, 0.7396, 0.5491], ["O", 0.015, 0.0038, 0.7834], ["In", 0.0826, 0.0038, 0.9244], ["O", 0.0843, 0.2891, 0.7961], ["O", 0.5072, 0.6069, 0.6318], ["In", 0.9108, 0.7166, 0.5161], ["In", 0.8366, 0.4178, 0.9053], ["O", 0.2964, 0.2093, 0.555], ["In", 0.3114, 0.9696, 0.8226], ["O", 0.3833, 0.6058, 0.7241], ["O", 0.4356, 0.2548, 0.9538], ["In", 0.9825, 0.7465, 0.9045], ["Ta", 0.6375, 0.6828, 0.5838], ["O", 0.0167, 0.6235, 0.6603], ["O", 0.3478, 0.8707, 0.5647], ["In", 0.7531, 0.9594, 0.4881], ["In", 0.9606, 0.0277, 0.5563], ["O", 0.5741, 0.8895, 0.4917], ["Ta", 0.6923, 0.176, 0.5731], ["O", 0.8157, 0.7967, 0.4689]]}, "structure_after_r2scan": {"lattice_angstrom": [[11.347, 0.0, 0.0], [0.0, 11.347, 0.0], [0.0, 0.0, 32.356]], "sites_fractional": [["Al", 0.0237, 0.0366, 0.446], ["Ga", 0.2459, 0.2416, 0.4289], ["Al", 0.0161, 0.532, 0.4588], ["Ga", 0.2334, 0.7347, 0.4347], ["Al", 0.5144, 0.0134, 0.4508], ["Ga", 0.7104, 0.222, 0.4248], ["Al", 0.5029, 0.517, 0.4546], ["Ga", 0.7226, 0.7243, 0.4307], ["As", 0.1161, 0.3881, 0.3999], ["As", 0.3858, 0.1154, 0.3937], ["As", 0.1172, 0.8825, 0.399], ["As", 0.3788, 0.6201, 0.3968], ["As", 0.6076, 0.3832, 0.3947], ["As", 0.8794, 0.1237, 0.3957], ["As", 0.6096, 0.8758, 0.3953], ["As", 0.8793, 0.6121, 0.3974], ["Al", 0.0033, 0.2575, 0.3521], ["Ga", 0.2513, 0.9974, 0.3517], ["Al", 0.9963, 0.7477, 0.3531], ["Ga", 0.2486, 0.4987, 0.3525], ["Al", 0.4969, 0.2477, 0.3497], ["Ga", 0.7461, 0.9933, 0.3515], ["Al", 0.4938, 0.7475, 0.3506], ["Ga", 0.7504, 0.4953, 0.3515], ["As", 0.1246, 0.125, 0.3069], ["As", 0.3754, 0.375, 0.3069], ["As", 0.1246, 0.625, 0.3069], ["As", 0.3754, 0.875, 0.3069], ["As", 0.6246, 0.125, 0.3069], ["As", 0.8754, 0.375, 0.3069], ["As", 0.6246, 0.625, 0.3069], ["As", 0.8754, 0.875, 0.3069], ["Al", 0.0, 0.0, 0.263], ["Ga", 0.25, 0.25, 0.263], ["Al", 0.0, 0.5, 0.263], ["Ga", 0.25, 0.75, 0.263], ["Al", 0.5, 0.0, 0.263], ["Ga", 0.75, 0.25, 0.263], ["Al", 0.5, 0.5, 0.263], ["Ga", 0.75, 0.75, 0.263], ["As", 0.1246, 0.375, 0.2192], ["As", 0.3754, 0.125, 0.2192], ["As", 0.1246, 0.875, 0.2192], ["As", 0.3754, 0.625, 0.2192], ["As", 0.6246, 0.375, 0.2192], ["As", 0.8754, 0.125, 0.2192], ["As", 0.6246, 0.875, 0.2192], ["As", 0.8754, 0.625, 0.2192], ["Al", 0.0, 0.25, 0.1754], ["Ga", 0.25, 0.0, 0.1754], ["Al", 0.0, 0.75, 0.1754], ["Ga", 0.25, 0.5, 0.1754], ["Al", 0.5, 0.25, 0.1754], ["Ga", 0.75, 0.0, 0.1754], ["Al", 0.5, 0.75, 0.1754], ["Ga", 0.75, 0.5, 0.1754], ["As", 0.1246, 0.125, 0.1315], ["As", 0.3754, 0.375, 0.1315], ["As", 0.1246, 0.625, 0.1315], ["As", 0.3754, 0.875, 0.1315], ["As", 0.6246, 0.125, 0.1315], ["As", 0.8754, 0.375, 0.1315], ["As", 0.6246, 0.625, 0.1315], ["As", 0.8754, 0.875, 0.1315], ["Al", 0.0004, 0.0026, 0.0884], ["Ga", 0.2467, 0.2551, 0.0862], ["Al", 0.9993, 0.4995, 0.0861], ["Ga", 0.2593, 0.7411, 0.0876], ["Al", 0.5015, 0.9986, 0.0878], ["Ga", 0.7454, 0.2551, 0.0878], ["Al", 0.4924, 0.5071, 0.0829], ["Ga", 0.747, 0.7517, 0.0867], ["As", 0.12, 0.3782, 0.0386], ["As", 0.3756, 0.1248, 0.0462], ["As", 0.1307, 0.873, 0.0495], ["As", 0.3699, 0.6328, 0.0333], ["As", 0.6162, 0.3708, 0.0401], ["As", 0.8835, 0.1385, 0.0445], ["As", 0.6245, 0.877, 0.0405], ["As", 0.8722, 0.6275, 0.0425], ["Al", 0.9713, 0.2782, 0.9938], ["Ga", 0.2623, 0.9827, 0.005], ["Al", 0.0244, 0.7407, 0.0051], ["Ga", 0.2097, 0.5236, 0.9882], ["Al", 0.5164, 0.2139, 0.998], ["Ga", 0.7456, 0.0249, 0.0052], ["Al", 0.4751, 0.7967, 0.9905], ["Ga", 0.7625, 0.4824, 0.0012], ["Ta", 0.4407, 0.8414, 0.5163], ["O", 0.6049, 0.4224, 0.7803], ["O", 0.956, 0.8454, 0.7179], ["In", 0.6986, 0.9579, 0.6563], ["O", 0.9885, 0.8365, 0.5615], ["O", 0.6564, 0.2262, 0.7302], ["O", 0.9474, 0.0053, 0.4921], ["O", 0.1421, 0.1287, 0.4575], ["O", 0.826, 0.3395, 0.5116], ["O", 0.4202, 0.2136, 0.7077], ["In", 0.7247, 0.4352, 0.7324], ["O", 0.6861, 0.5427, 0.568], ["In", 0.9417, 0.7659, 0.6243], ["In", 0.9883, 0.5245, 0.7244], ["In", 0.2395, 0.581, 0.5148], ["O", 0.3039, 0.9536, 0.8778], ["In", 0.8205, 0.1684, 0.7526], ["O", 0.8331, 0.3304, 0.5912], ["O", 0.9879, 0.3602, 0.8746], ["O", 0.4451, 0.5252, 0.9472], ["Ta", 0.2835, 0.7253, 0.8462], ["O", 0.8666, 0.9293, 0.6381], ["O", 0.1724, 0.6913, 0.739], ["O", 0.9564, 0.4289, 0.6646], ["O", 0.1602, 0.0191, 0.5527], ["O", 0.435, 0.3756, 0.6512], ["O", 0.5225, 0.9251, 0.8126], ["O", 0.2492, 0.8387, 0.805], ["O", 0.1861, 0.6607, 0.5678], ["O", 0.892, 0.3555, 0.7484], ["O", 0.6284, 0.6174, 0.4621], ["O", 0.5539, 0.7332, 0.9501], ["O", 0.9235, 0.1269, 0.7027], ["O", 0.2798, 0.5815, 0.6468], ["In", 0.0864, 0.8469, 0.7663], ["In", 0.5792, 0.2333, 0.6701], ["O", 0.3539, 0.4056, 0.7519], ["O", 0.2851, 0.2315, 0.8881], ["O", 0.0004, 0.9164, 0.8876], ["O", 0.1137, 0.8607, 0.6327], ["O", 0.5407, 0.2046, 0.8196], ["O", 0.3162, 0.0975, 0.7709], ["O", 0.7896, 0.0793, 0.5468], ["O", 0.6378, 0.1326, 0.9785], ["O", 0.3053, 0.0722, 0.6394], ["O", 0.5715, 0.4051, 0.4869], ["In", 0.8008, 0.4808, 0.6287], ["O", 0.6956, 0.1522, 0.6253], ["O", 0.8789, 0.3904, 0.9736], ["O", 0.8181, 0.2441, 0.8131], ["In", 0.4349, 0.9515, 0.6235], ["In", 0.4926, 0.2806, 0.7635], ["O", 0.9365, 0.7895, 0.805], ["In", 0.0146, 0.9827, 0.6757], ["O", 0.7174, 0.2666, 0.9001], ["O", 0.3713, 0.5016, 0.485], ["O", 0.1632, 0.1988, 0.7082], ["In", 0.2003, 0.761, 0.6786], ["In", 0.5205, 0.7368, 0.6862], ["O", 0.0116, 0.2024, 0.9484], ["In", 0.912, 0.9595, 0.8336], ["O", 0.9162, 0.6147, 0.8925], ["In", 0.1079, 0.5122, 0.627], ["In", 0.2007, 0.175, 0.5999], ["O", 0.1733, 0.9384, 0.7128], ["O", 0.8201, 0.5951, 0.7223], ["O", 0.6438, 0.1062, 0.4592], ["In", 0.1778, 0.8417, 0.5718], ["Ta", 0.6929, 0.1118, 0.9178], ["In", 0.5833, 0.7645, 0.8332], ["In", 0.8048, 0.7769, 0.7441], ["O", 0.3722, 0.8339, 0.6702], ["O", 0.9777, 0.8409, 0.9675], ["O", 0.5818, 0.269, 0.558], ["O", 0.2788, 0.5928, 0.8095], ["O", 0.038, 0.2352, 0.5524], ["In", 0.0107, 0.2557, 0.6683], ["O", 0.1909, 0.0416, 0.9576], ["In", 0.2829, 0.3371, 0.6931], ["In", 0.3887, 0.3721, 0.917], ["O", 0.3764, 0.4761, 0.5688], ["O", 0.08, 0.4368, 0.5002], ["O", 0.6826, 0.3996, 0.6699], ["In", 0.1276, 0.294, 0.9095], ["Ta", 0.4117, 0.5142, 0.6222], ["O", 0.7053, 0.5228, 0.9468], ["O", 0.6666, 0.8273, 0.7038], ["In", 0.6422, 0.3558, 0.8419], ["O", 0.1017, 0.6415, 0.9736], ["O", 0.9832, 0.4974, 0.5803], ["Ta", 0.2881, 0.5635, 0.7519], ["O", 0.5953, 0.846, 0.6167], ["In", 0.356, 0.0716, 0.9232], ["O", 0.3404, 0.254, 0.4754], ["In", 0.3167, 0.0555, 0.7036], ["Ta", 0.5731, 0.5942, 0.9198], ["In", 0.7172, 0.497, 0.5052], ["O", 0.967, 0.5257, 0.7949], ["O", 0.0364, 0.1143, 0.625], ["O", 0.8945, 0.5683, 0.4968], ["O", 0.5207, 0.7198, 0.5461], ["Ta", 0.9381, 0.3671, 0.8147], ["O", 0.39, 0.9917, 0.4857], ["Ta", 0.9679, 0.3779, 0.5391], ["In", 0.8433, 0.6386, 0.8334], ["O", 0.6719, 0.6637, 0.8749], ["In", 0.2635, 0.1122, 0.5071], ["O", 0.1751, 0.6961, 0.8848], ["O", 0.5282, 0.4487, 0.8801], ["O", 0.3222, 0.759, 0.4883], ["O", 0.7847, 0.004, 0.7825], ["In", 0.4291, 0.3433, 0.5228], ["O", 0.174, 0.3365, 0.6372], ["O", 0.7094, 0.7088, 0.793], ["O", 0.8138, 0.0266, 0.9509], ["O", 0.1199, 0.6488, 0.4671], ["O", 0.7971, 0.4558, 0.8461], ["O", 0.2187, 0.4279, 0.9405], ["O", 0.4358, 0.706, 0.8662], ["In", 0.1385, 0.154, 0.7701], ["O", 0.5384, 0.0407, 0.6684], ["O", 0.3878, 0.9158, 0.9755], ["O", 0.7877, 0.6658, 0.6254], ["O", 0.5447, 0.0651, 0.9022], ["O", 0.1677, 0.475, 0.7187], ["In", 0.6464, 0.0582, 0.8203], ["O", 0.7627, 0.0283, 0.8692], ["O", 0.7575, 0.7851, 0.5503], ["O", 0.0486, 0.015, 0.7935], ["In", 0.0083, 0.0122, 0.9433], ["O", 0.08, 0.2919, 0.8027], ["O", 0.5355, 0.6226, 0.6327], ["In", 0.9097, 0.7448, 0.5135], ["In", 0.8515, 0.4438, 0.9106], ["O", 0.3246, 0.2143, 0.5568], ["In", 0.3513, 0.9982, 0.8215], ["O", 0.4156, 0.6364, 0.7271], ["O", 0.4287, 0.2293, 0.9548], ["In", 0.0233, 0.7415, 0.9156], ["Ta", 0.6554, 0.7056, 0.5833], ["O", 0.0448, 0.6514, 0.6622], ["O", 0.367, 0.8955, 0.566], ["In", 0.7584, 0.9807, 0.4891], ["In", 0.977, 0.0462, 0.5568], ["O", 0.5818, 0.905, 0.4921], ["Ta", 0.7248, 0.216, 0.5732], ["O", 0.8159, 0.819, 0.4662]]}, "definitions": "The barrier for holes is the channel's valence edge less the insulator's, and that for electrons is the insulator's conduction edge less the channel's. By our own rule, the glass's valence edge passes over one filled level for every 20 anions, which in oxides usually puts it 0.2 to 0.7 eV under the highest, and with nitrogen can put it further. Its conduction edge passes over up to as many empty levels that are spread over fewer than ten atoms.", "notes_on_the_results": {"why_null": "Most of this design's stacks have no gap, so charge can cross their interfaces and pin the line-up. The mean barriers are left null, as are those of each stack with no gap."}, "run_times": ["r²SCAN and HSE06 on the channel's crystal in our DFT code (8 atoms): 41 s on 16 vCPUs (AMD EPYC).", "melt, quench and vibrations of the glass with PET-MAD, 6 runs (108 atoms): 2,632 to 2,988 s each on 4 vCPUs (AMD EPYC).", "r²SCAN relaxation of the glass in our DFT code, 6 runs (108 atoms): 119 to 1,068 s each on 16 vCPUs (AMD EPYC, Intel Xeon).", "levels of the glass in our DFT code, once with HSE06 and twice with dielectric-dependent PBE0, 6 runs (108 atoms): 270 to 510 s each on 16 vCPUs (AMD EPYC, Intel Xeon).", "melt and quench of the insulator on the channel with PET-MAD, 10 runs (235 atoms): 576 to 1,310 s each on 16 vCPUs (AMD EPYC, Intel Xeon).", "r²SCAN relaxation of the stack in our DFT code, 10 runs (235 atoms): 218 to 436 s each on 16 vCPUs (AMD EPYC, Intel Xeon)."]}